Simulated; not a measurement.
{"formula": "RbKSrCl4", "space_group": "I4mm", "property": "relaxed structure and formation energy", "method": {"name": "r²SCAN+rVV10", "program": "dft"}, "notes": ["A learned potential took the relaxation's first steps, and DFT finished it. No distortion of lower symmetry was looked for, except any that an order of spins or orbitals brings, so the crystal may be unstable against one.", "The hull is built from a list of measured and predicted phases of these elements, in the same method. Most of those were relaxed by a learned potential and then loosely by DFT, which in a few left the potential's cell as it was.", "A label such as Cl1 counts that element's sites, in the structure's order.", "The formation energy is relative to bcc Rb, bcc K, fcc Sr (ferromagnetic in r²SCAN+rVV10, unlike the real metal; the moments lower that metal by about 8 meV per Sr atom) and Cl₂ molecules.", "Our list of phases has no other structure of this formula, so none was compared.", "The gap of a halide in r²SCAN+rVV10 is typically 25 to 35% too narrow, by our tests."], "structure": {"cell": {"a": 5.549, "c": 16.271}, "sites": [["Rb", "2a", 0, 0, 0], ["K", "2a", 0, 0, 0.2779], ["Sr", "2a", 0, 0, 0.637], ["Cl", "2a", 0, 0, 0.4632], ["Cl", "2a", 0, 0, 0.8096], ["Cl", "4b", 0, 0.5, 0.1407]], "relaxed_in": "r²SCAN+rVV10", "before_relaxation": {"source": "a calculated one from the Alexandria database", "space_group": "I4mm", "cell": {"a": 5.655, "c": 16.576}, "sites": [["Rb", "2a", 0, 0, 0], ["K", "2a", 0, 0, 0.284], ["Sr", "2a", 0, 0, 0.6397], ["Cl", "2a", 0, 0, 0.4672], ["Cl", "2a", 0, 0, 0.8112], ["Cl", "4b", 0, 0.5, 0.1436]]}}, "values": {"formation_energy_eV_per_atom": -2.462, "energy_above_hull_meV_per_atom": 115, "cohesive_energy_eV_per_atom": 3.74, "band_gap_eV": 5.17, "gap_is_direct": false, "least_direct_gap_eV": 5.25, "density_g_per_cm3": 2.35, "volume_Å3_per_atom": 35.78, "magnetic_order": "none", "dimensions_of_bonding": 3, "is_polar": true, "nearest_neighbours_Å": {"Sr–Cl": 2.77, "K–Cl": 3.02, "Rb–Cl": 3.1}, "neighbours": {"Rb": "9 Cl (1 at 3.10, 4 at 3.60 and 4 at 3.97 Å)", "K": "5 Cl (1 at 3.02 and 4 at 3.56 Å) [4 more Cl at 3.96 Å]", "Sr": "6 Cl (4 at 2.77, 1 at 2.81 and 1 at 2.83 Å) [SrCl₆ octahedron]", "Cl1": "1 Sr at 2.83 Å, 1 K at 3.02 Å and 4 Rb at 3.97 Å", "Cl2": "1 Sr at 2.81 Å and 1 Rb at 3.10 Å", "Cl3": "2 Sr at 2.77 Å (178° apart), 2 K at 3.56 Å and 2 Rb at 3.60 Å"}, "lowest_mixture_of_other_formulas": [{"formula": "RbSr2Cl5", "space_group": "P2_1/c", "share_of_atoms": 0.571, "formation_energy_eV_per_atom": -2.795, "structure_is_from": "the Materials Project"}, {"formula": "KCl", "space_group": "Fm-3m", "share_of_atoms": 0.286, "formation_energy_eV_per_atom": -2.288, "structure_is_from": "the Materials Project"}, {"formula": "RbCl", "space_group": "Pm-3m", "share_of_atoms": 0.143, "formation_energy_eV_per_atom": -2.282, "structure_is_from": "the Materials Project"}], "energy_above_that_mixture_meV_per_atom": 115}, "notes_on_the_results": {"notes": ["Through its 6 Cl, Sr shares corners with 4 Sr (Sr–Cl–Sr 178°). That count leaves out Rb and K.", "The RbCl in the mixture lies 5 meV per atom below its usual form, which is in space group Fm-3m (COD 9009736).", "No moments survive from a start with parallel spins.", "The band gap is indirect, from the zone-boundary point k = (0.5, 0.5, 0) to Γ. The least direct gap lies at Γ. Here k is in the reciprocal axes of the conventional cell."], "on_the_method": {"known_error": "On compounds with a large volume per atom in our tests, it missed measured formation enthalpies by 0.06 eV per atom and volumes by 1.7% on average. Its competing phases and elements may have used any of our builds. Put on one zero, their energies agreed within 0.13 meV per atom in nine of ten, but about one magnetic run in fifty ended in another state."}}, "run_times": {"relaxation_and_ground_state": ["The learned potential PET-MAD, first guess at the structure, which DFT may not use (7 atoms): 12 s on 4 vCPUs (AMD EPYC).", "r²SCAN+rVV10 single point (7 atoms, 32 k-points, spin-polarised): 14 s on 4 vCPUs (Intel Xeon).", "r²SCAN+rVV10 relaxation (7 atoms, 32 k-points, 6 steps): 21 s on 4 vCPUs (Intel Xeon).", "r²SCAN+rVV10 relaxation (7 atoms, 147 k-points, 2 steps): 5 s on 16 vCPUs (AMD EPYC).", "r²SCAN+rVV10 single point with band energies, 3 runs (7 atoms, 32 k-points): from 11 s (bands at 10 k-points) to 21 s (bands at 51 k-points) on 4 vCPUs (Intel Xeon), summing to 46 s.", "Together these used 7.5 vCPU-minutes."]}}